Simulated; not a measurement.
{"material": "amorphous Sb₅Se₉₅", "family": "selector and phase-change alloys", "design": {"base": "Se", "second": "Sb", "second_percent": 5, "third": null, "third_percent": 0, "fourth": null, "fourth_percent": 0}, "nominal_atomic_percent": {"Sb": 5.0, "Se": 95.0}, "method": "One cell of this glass, which learned potentials quenched from the melt and DFT then relaxed. One cell's values scatter about the glass's. The melts were cooled under a load, which was chosen to bring six trial glasses near their measured densities. So fast a quench leaves more disorder than a real glass has, and the composition may really crystallise or unmix. VASP then calculated the cells in r²SCAN+rVV10 at one k-point, without spin. A cell counts as relaxed if no force is over 0.15 eV/Å. A learned potential proposes how the ions follow a strain or a field, and directions in which it slides are pinned. That can leave one cell's modulus a fifth too high. The moduli are Voigt's averages, an upper bound. Neighbours are counted within 0.4 Å of the sum of their covalent radii but not across four-membered rings, and their means are over the atoms. The mean bond length averages each kind of bond's median. The formation energy is from the elements' crystals and molecules, whose runs had their own cutoff and k-meshes, with no correction. The electrons' responses are plain r²SCAN's. The spectrum is of independent electrons on a finer mesh, with the empty bands raised by HSE06's shift. Tauc's line is fitted where α is 100,000 to 400,000 per cm. The index is at 1550 nm, from that spectrum alone. The index leaves out the defects' absorption, below the Tauc gap or under 0.25 eV in r²SCAN. A nearly gapless cell's index can be a fifth from the others'.", "check_against_measurements": {"summary": "Against measurements on chalcogenide films and glasses, this method's mean error, and its root-mean-square error in a change, were: density 3% low and 4% (32 cases, and 1 with no value); Young's modulus 14% low and 20% (32 cases); index 7% high and 11% (18 cases); dielectric constant κ 4% high and 24% (8 cases, and 2 with no value); Tauc gap 22% low and 29% (27 cases). Over amorphous materials of all sorts, they were 1% high and 2% for 50 bond lengths, and 1% high and 13% for 53 coordination numbers. Between like materials the Tauc gap did no better than predicting no change. There were too few cases to judge dielectric constant κ. No formation energy or thermal conductivity was compared.", "properties": {"density": {"bar": "met", "least_change_taken_as_resolved": "10%"}, "Young's modulus": {"bar": "missed, with an error in a change of 20%, against a bar of 13% and 44% for predicting no change", "least_change_taken_as_resolved": "22%"}, "refractive index": {"bar": "missed, with an error in a change of 11%, against a bar of 3.5% and 22% for predicting no change", "least_change_taken_as_resolved": "13%"}, "mean bond length": {"bar": "missed, with an error in a change of 2.7% among films, against a bar of 2% and 22% for predicting no change", "least_change_taken_as_resolved": "4%"}, "mean coordination number": {"bar": "missed, with an error in a change of 13% (15% among films), against a bar of 10% and 69% for predicting no change", "least_change_taken_as_resolved": "17%"}}, "failed": {"Tauc gap, between like materials": "an error in a change of 29%, against a bar of 9% and 24% for predicting no change"}}, "atoms_in_the_cell": {"Sb": 4, "Se": 94}, "density_g_per_cm3": 4.31, "mean_coordination": 2.02, "mean_bond_length_angstrom": 2.388, "formation_energy_ev_per_atom": 0.076, "failures": ["It gave no elastic constants. The learned potential, which proposes the ions' moves, kept sliding into other minima."], "structure_from_the_learned_potential": {"cubic_cell_side_angstrom": 14.509, "positions_angstrom": {"Sb": [[0.648, 10.229, 12.282], [14.137, 12.135, 4.085], [13.106, 12.232, 7.881], [9.257, 6.718, 0.146]], "Se": [[3.782, 2.258, 6.333], [3.631, 8.611, 11.715], [3.337, 6.857, 6.581], [10.058, 7.567, 5.01], [10.494, 1.506, 13.515], [7.016, 10.025, 8.841], [5.727, 7.736, 11.115], [9.209, 4.092, 6.357], [7.017, 12.92, 4.801], [10.729, 12.219, 10.758], [11.034, 13.99, 6.554], [12.944, 10.653, 13.561], [12.573, 10.311, 6.133], [4.242, 13.855, 10.558], [10.455, 8.616, 11.954], [12.319, 2.737, 4.438], [9.08, 11.952, 12.516], [8.989, 9.906, 7.637], [13.703, 9.627, 10.125], [6.9, 0.431, 12.686], [14.337, 13.748, 6.146], [5.917, 4.25, 8.658], [14.128, 13.921, 0.613], [12.391, 6.516, 14.295], [3.546, 0.236, 14.368], [8.388, 9.865, 2.181], [0.103, 0.593, 9.456], [8.976, 7.408, 10.491], [1.041, 12.713, 11.456], [4.411, 0.831, 1.878], [13.364, 6.973, 8.475], [1.982, 4.849, 2.165], [1.856, 11.155, 5.018], [13.717, 9.955, 1.156], [5.603, 5.478, 3.623], [3.467, 2.542, 13.558], [6.808, 0.349, 1.659], [9.945, 2.614, 4.718], [2.651, 8.692, 0.656], [10.688, 10.783, 4.725], [1.391, 4.406, 5.168], [8.311, 3.403, 1.911], [1.813, 9.054, 3.932], [9.515, 7.597, 7.291], [12.411, 6.889, 5.048], [1.099, 4.079, 8.691], [5.974, 2.882, 6.704], [10.151, 14.214, 9.747], [10.301, 8.645, 1.576], [2.681, 12.147, 9.878], [12.274, 7.14, 12.062], [2.221, 2.546, 11.629], [8.946, 5.211, 11.223], [12.788, 4.313, 2.775], [4.787, 12.358, 4.341], [14.482, 2.987, 12.228], [13.993, 5.254, 9.948], [14.277, 2.332, 7.883], [6.164, 6.391, 12.963], [7.336, 8.914, 4.121], [12.529, 5.445, 6.806], [10.636, 4.118, 9.881], [11.918, 13.306, 0.961], [9.183, 5.545, 2.474], [7.105, 12.795, 11.629], [7.199, 0.596, 3.92], [5.076, 10.213, 7.472], [5.35, 13.981, 8.488], [1.816, 10.901, 0.786], [4.169, 11.796, 0.493], [0.983, 2.314, 4.524], [10.87, 13.126, 4.389], [1.287, 7.637, 5.707], [0.498, 7.618, 0.119], [3.745, 14.378, 6.886], [0.83, 14.023, 2.651], [5.515, 3.009, 10.543], [3.768, 8.419, 8.261], [11.515, 3.698, 13.853], [13.289, 1.093, 11.313], [5.096, 10.949, 2.436], [1.778, 5.879, 13.485], [5.356, 7.852, 3.539], [13.303, 3.139, 0.804], [8.954, 13.685, 7.776], [9.472, 2.82, 8.366], [6.824, 3.954, 0.255], [0.516, 10.443, 8.342], [2.067, 6.892, 11.367], [7.656, 2.186, 11.391], [1.549, 2.653, 2.074], [6.923, 7.946, 0.069], [10.467, 0.667, 1.176], [4.779, 4.748, 1.626]]}}, "structure_relaxed_by_dft": {"cubic_cell_side_angstrom": 14.498, "positions_angstrom": {"Sb": [[0.6, 10.028, 12.219], [14.204, 12.08, 4.177], [13.089, 12.291, 7.933], [9.1, 6.848, 0.261]], "Se": [[3.593, 2.019, 6.873], [3.9, 9.119, 11.137], [3.369, 6.667, 6.341], [10.076, 7.687, 5.064], [10.316, 1.523, 13.59], [6.951, 10.131, 8.634], [6.01, 8.074, 11.033], [8.977, 4.271, 6.369], [7.1, 12.891, 4.588], [10.845, 12.44, 10.745], [11.052, 14.133, 6.585], [12.971, 10.285, 13.794], [12.45, 10.36, 6.249], [4.145, 13.68, 10.913], [10.564, 8.527, 12.084], [12.093, 2.775, 4.516], [9.311, 12.161, 12.595], [9.178, 9.929, 7.919], [13.434, 9.663, 10.176], [6.89, 0.449, 12.66], [14.436, 13.706, 6.197], [5.715, 4.413, 8.644], [14.098, 13.707, 0.651], [12.47, 6.69, 0.122], [3.358, 0.456, 0.047], [8.301, 10.003, 2.294], [14.424, 0.656, 9.545], [9.156, 7.345, 10.57], [0.856, 12.593, 11.778], [4.325, 1.038, 2.017], [13.129, 6.915, 8.545], [1.682, 5.28, 2.91], [1.935, 11.009, 5.012], [13.543, 8.818, 0.967], [5.532, 5.466, 3.36], [3.629, 2.488, 13.242], [6.687, 0.539, 1.655], [9.737, 2.719, 4.791], [2.944, 8.026, 0.735], [10.62, 10.933, 4.814], [1.099, 4.28, 5.148], [8.287, 3.534, 2.003], [1.712, 8.933, 3.918], [9.538, 7.649, 7.341], [12.417, 6.948, 5.109], [1.057, 4.077, 8.703], [5.67, 3.065, 6.659], [10.065, 14.408, 9.75], [10.211, 8.806, 1.666], [2.358, 12.286, 9.997], [12.461, 7.098, 12.359], [2.172, 1.92, 11.555], [8.952, 5.149, 11.332], [12.594, 4.309, 2.803], [4.852, 12.319, 4.273], [0.104, 2.866, 12.372], [13.995, 5.278, 9.991], [14.147, 2.357, 7.945], [5.993, 6.764, 12.968], [7.29, 8.932, 4.163], [12.435, 5.394, 6.797], [10.526, 4.014, 9.925], [11.839, 13.186, 0.905], [9.117, 5.71, 2.599], [7.212, 12.72, 11.789], [7.188, 0.648, 3.908], [5.295, 10.078, 6.96], [5.446, 13.755, 8.951], [1.968, 10.214, 0.747], [3.865, 11.608, 0.456], [0.898, 2.201, 4.447], [10.956, 13.249, 4.412], [1.255, 7.514, 5.734], [1.487, 6.728, 13.911], [4.086, 14.222, 7.129], [0.622, 14.097, 2.734], [5.353, 3.038, 10.436], [4.065, 8.24, 7.913], [11.644, 3.538, 13.832], [13.163, 1.199, 11.454], [5.122, 10.971, 2.322], [2.647, 5.844, 12.1], [5.33, 7.833, 3.48], [13.271, 3.021, 0.98], [8.979, 13.716, 7.785], [9.175, 2.955, 8.349], [7.052, 4.136, 0.131], [0.38, 10.363, 8.445], [2.38, 7.434, 10.395], [7.513, 2.131, 11.198], [1.783, 3.45, 1.709], [6.868, 8.21, 0.118], [10.439, 0.603, 1.203], [4.97, 4.826, 1.226]]}}, "run_times": ["melt and quench on a learned NEP in LAMMPS, and an anneal on PET-MAD-S 1.6, 6 runs (97 to 101 atoms): 680 to 1,158 s each on 4 vCPUs (AMD EPYC, Intel Xeon).", "r²SCAN+rVV10 relaxation in VASP, 6 runs (97 to 101 atoms): 919 to 2,562 s each on 16 vCPUs (AMD EPYC).", "r²SCAN response to a field in VASP, 3 runs (97 to 101 atoms): 1,474 to 7,186 s each on 16 vCPUs (AMD EPYC, Intel Xeon).", "r²SCAN+rVV10 force constants in VASP, 3 runs (97 to 101 atoms): 640 to 764 s each on 16 vCPUs (AMD EPYC, Intel Xeon).", "r²SCAN+rVV10 elastic constants in VASP, 5 runs (97 to 101 atoms): 921 to 1,307 s each on 16 vCPUs (AMD EPYC).", "HSE06 levels in VASP, 4 runs (97 to 101 atoms): 164 to 285 s each on 16 vCPUs (AMD EPYC).", "r²SCAN optical spectrum in VASP, 4 runs (97 to 101 atoms): 688 to 1,066 s each on 16 vCPUs (AMD EPYC, Intel Xeon).", "r²SCAN response to a field in VASP, with no result: 97 s on 16 vCPUs (AMD EPYC).", "r²SCAN+rVV10 elastic constants in VASP, with no result: 337 s on 16 vCPUs (AMD EPYC)."]}